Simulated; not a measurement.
{"formula": "CdSO3", "space_group": "P2_1/c", "property": "band gap", "method": {"name": "HSE06, without phonons or spin–orbit coupling, but for the values that name the coupling", "program": "dft", "known_error": "In our tests on crystals other than halides to which it gave 4 to 6 eV, HSE06 missed 14 measured band gaps by 0.4 eV on average, nearly always too narrow, and 28 edges of absorption by as much, either way."}, "notes": ["HSE06's band edges were sought on its k-mesh, at points where the ground state's bands lie at or near their edges, and where its own levels pointed to a narrower gap. So a place that symmetry doesn't fix is usually taken from those bands, and is only rough.", "Coordinates of k are in the reciprocal axes of the conventional cell."], "structure": {"cell": {"a": 4.457, "b": 8.681, "c": 7.203, "beta": 95.02}, "sites": [["Cd", "4e", 0.2412, 0.2107, 0.4887], ["S", "4e", 0.265, 0.5789, 0.2852], ["O", "4e", 0.0683, 0.1089, 0.1906], ["O", "4e", 0.2972, 0.0969, 0.7733], ["O", "4e", 0.286, 0.6311, 0.0814]], "relaxed_in": "r²SCAN", "starting_structure": "a calculated one from the Materials Project"}, "values": {"band_gap_eV": 4.93, "gap_type": "indirect", "valence_top_at": "zone-boundary point k = (0.5, 0, 0)", "conduction_bottom_at": "near k = (0.2, 0, 0.29)", "least_direct_gap_eV": 5.23, "least_direct_gap_at": "near k = (0.28, 0, 0.28)", "band_gap_with_spin_orbit_eV": 4.93}, "ground_state": {"method": "r²SCAN", "program": "dft", "energy_above_hull_meV_per_atom": 106, "band_gap_eV": 3.93, "magnetic_order": "none"}, "notes_on_the_results": {"notes": ["Spin–orbit coupling doesn't change the gap in r²SCAN on this structure, and so is taken not to change HSE06's."]}, "run_times": {"this_property": ["HSE06 single point with band energies (20 atoms, 24 k-points, bands at 5 k-points): 15 s on 16 vCPUs (AMD EPYC).", "r²SCAN+SOC single point with band energies (20 atoms, 45 k-points, with a search for the band edges over many further k-points): 17 s on 16 vCPUs (AMD EPYC).", "Together these used 8.5 vCPU-minutes.", "Of these, the runs added for a study of the band edges with spin–orbit coupling (methods run: r²SCAN+SOC) used 4.5 vCPU-minutes.", "A calculation may also rest on runs that weren't added for it."]}}